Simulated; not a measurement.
{"formula": "NiPd(NH3)4(C2O4)2·4H2O", "space_group": "I222", "property": "refractive index and optical absorption", "method": {"name": "r²SCAN+U+rVV10 by independent particles, moved to HSE06's gap, without excitons, local fields, phonons or spin–orbit coupling", "program": "dft", "known_error": "We have no test on magnets, and in our tests on 54 other crystals with direct gaps over 1.2 eV, it missed the refractive index measured below the gap by 3% on average."}, "notes": ["In a magnet one shift for all transitions is crude, and those within an ion's own shell, which colour many such crystals, are missing.", "The onsets share the error of HSE06's gap. In our tests on 44 magnetic insulators of 3d metals, HSE06 missed the measured gap, mostly an edge of absorption, by 0.7 eV on average, and was usually too wide.", "Coordinates of k are in the reciprocal axes of the conventional cell.", "The remaining notes are on the crystal's structure and ground state.", "In our tests on oxides of divalent Mn or Ni, the gap in r²SCAN with a U was mostly too narrow, by up to 1.8 eV.", "r²SCAN+U+rVV10 can choose the wrong magnetic order, or give one to a crystal that really has none."], "caution": "The crystal's structure or ground state is in some doubt; see the notes after the results.", "structure": {"cell": {"a": 7.108, "b": 7.07, "c": 14.952}, "sites": [["N", "8k", 0.002, 0.2084, 0.5954], ["H", "8k", 0.001, 0.3605, 0.9454], ["H", "8k", 0.0121, 0.1496, 0.6576], ["H", "8k", 0.1102, 0.4969, 0.1885], ["H", "8k", 0.1166, 0.2905, 0.4059], ["H", "8k", 0.1142, 0.2978, 0.5885], ["Ni", "2a", 0, 0, 0], ["Pd", "2c", 0, 0, 0.5], ["C", "8k", 0.1096, 0.0034, 0.8205], ["O", "4g", 0, 0.2838, 0], ["O", "4j", 0, 0.5, 0.1487], ["O", "8k", 0.1882, 0.0098, 0.7466], ["O", "8k", 0.1891, 0.0023, 0.8966]], "relaxed_in": "r²SCAN+U+rVV10 (U = 2.4 eV on Ni)", "starting_structure": "a calculated one from the Materials Project"}, "values": {"refractive_index_at_long_wavelengths": 1.59, "electronic_permittivity": 2.52, "refractive_index_at_589_nm": 1.6, "refractive_index_at_589_nm_by_polarisation": {"along a": 1.56, "along b": 1.53, "along c": 1.71}, "birefringence_at_long_wavelengths": 0.17, "birefringence_at_589_nm": 0.182, "abbe_number": 48, "onset_of_direct_absorption_at_1_per_μm_eV": 5.51, "onset_above_band_gap_eV": 0.56, "onset_of_direct_absorption_at_10_per_μm_eV": 5.99, "direct_absorption_at_589_nm_per_μm": 0, "efficiency_of_an_ideal_solar_cell_0.5_μm_thick_by_direct_absorption_percent": 0.0}, "ground_state": {"method": "r²SCAN+U+rVV10", "program": "dft", "energy_above_hull_meV_per_atom": 50, "magnetic_order": "ferromagnetic", "kind_of_order_is_decided_in_this_method": false}, "notes_on_the_results": {"notes": ["Every transition is moved up by 1.42 eV, which makes the least direct gap 4.99 eV, as in HSE06. The band gap in HSE06 is 4.96 eV, and without phonons nothing is absorbed between the two.", "The transition across r²SCAN+U+rVV10's least direct gap, at the zone-boundary point k = (0.5, 0.5, 0.5), is forbidden or nearly so: its Kane energy 2|p|²/m is under 0.01 eV. The first transition at that point whose mean Kane energy is 1 eV or more lies 2.14 eV higher.", "Direct absorption that is under 1 per μm, but can still matter in a thick piece, begins at the least direct gap of 4.99 eV.", "Some polarisation reaches 1 per μm at 5.28 eV, and at 5.54 eV all of them do, a spread of 0.26 eV. By axis, it is first reached at 5.54 eV along a, 5.28 eV along b and 5.37 eV along c. In between, the strongest absorption falls back to 0.99 per μm, at 5.36 eV.", "Up to 12 eV, the mean ε₂, smoothed by 0.1 eV, has 6 peaks, of which the lowest in energy and the most prominent are 0.71 at 6.1 eV, 2.5 at 7.8 eV, 2.4 at 9.7 eV and 2.3 at 10.4 eV.", "The remaining notes are on the crystal's structure and ground state.", "The magnetic order is undecided, since the lowest states are too close to rank with confidence. The spins lie 7.1 Å or more apart and hardly couple, so they would be paramagnetic at all but the lowest temperatures."]}, "run_times": {"this_property": ["HSE06 single point with band energies (42 atoms, 16 k-points, bands at 3 k-points, spin-polarised): 61 s on 16 vCPUs (AMD EPYC).", "r²SCAN+U+rVV10 single point with independent-particle optics (42 atoms, 128 k-points, 189 bands, k·p interpolation between the k-points, spin-polarised): 78 s on 16 vCPUs (AMD EPYC).", "r²SCAN+U+rVV10 single point with independent-particle optics (42 atoms, 128 k-points, 1 k-point for the optics, 72 empty bands, spin-polarised): 87 s on 16 vCPUs (AMD EPYC).", "Together these used 60 vCPU-minutes."]}}